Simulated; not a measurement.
{"formula": "SrCoSbO5", "space_group": "C2/c", "property": "magnetic ordering temperature, exchange couplings and magnons", "method": {"name": "r²SCAN+U (U = 2.3 eV on Co) fit to collinear orders' energies, with a classical Monte Carlo", "program": "The DFT code and UppASD 6.0.2", "known_error": "On oxides and fluorides with a U it was mostly too low, and came within a quarter of the measured ordering temperature for 7 of 9 in our first test but only 1 of 11 in a second, where it gave 0.1 to 2 times the measured one, and it was far too high for a ferromagnetic iodide."}, "notes": ["The couplings are from the energies of collinear orders, with the relaxed crystal held. 19 runs were made, in cells of up to 32 atoms. The k-meshes have 24 to 45 points.", "The magnons are from linear spin-wave theory without anisotropy.", "The Curie–Weiss temperature is much rougher than an ordering temperature, and can have the wrong sign where couplings compete.", "A coupling's neighbours are the number of such pairs that an atom of its first site has, on average.", "With the same couplings, quantum spins S would have mean-field and Curie–Weiss temperatures (S + 1)/S times as large as these classical ones.", "With a U the couplings and magnons may still be too strong. Classical spins order too low, which can hide that in the temperature.", "The values leave out spin–orbit coupling.", "The remaining notes are on the crystal's structure and ground state.", "In our tests on oxides, the gap in r²SCAN with a U missed measured ones by 0.5 eV on average, and was about as often too wide as too narrow.", "r²SCAN+U can choose the wrong magnetic order, or give one to a crystal that really has none."], "values": {"neel_temperature_K": 46, "mean_field_temperature_K": 67, "curie_weiss_temperature_K": -76, "model_keeps_the_order": true, "magnon_bandwidth_meV": 9.2, "fastest_magnon_speed_km_per_s": 6.3, "slowest_magnon_speed_km_per_s": 2.3, "mean_spins_with_what_they_induce_μB": {"Co": 4.0}, "chief_couplings": [{"pair": "Co–Co", "distance_Å": 4.14, "neighbours": 2, "spins": "opposed", "J_meV": -0.34}, {"pair": "Co–Co", "distance_Å": 5.02, "neighbours": 2, "spins": "parallel", "J_meV": -0.02}, {"pair": "Co–Co", "distance_Å": 5.77, "neighbours": 4, "spins": "opposed", "J_meV": -3.87}, {"pair": "Co–Co", "distance_Å": 5.95, "neighbours": 2, "spins": "opposed", "J_meV": -0.44}, {"pair": "Co–Co", "distance_Å": 6.7, "neighbours": 2, "spins": "parallel", "J_meV": -0.21}, {"pair": "Co–Co", "distance_Å": 7.01, "neighbours": 2, "spins": "parallel", "J_meV": -0.06}, {"pair": "Co–Co", "distance_Å": 7.34, "neighbours": 2, "spins": "parallel", "J_meV": -0.19}, {"pair": "Co–Co", "distance_Å": 7.89, "neighbours": 2, "spins": "parallel", "J_meV": -0.14}, {"pair": "Co–Co", "distance_Å": 8.3, "neighbours": 4, "spins": "opposed", "J_meV": -0.36}]}, "structure": {"cell": {"a": 6.695, "b": 9.399, "c": 7.34, "beta": 111.77}, "sites": [["Sr", "4e", 0, 0.334, 0.25], ["Co", "4e", 0, 0.6823, 0.25], ["Sb", "4a", 0, 0, 0], ["O", "4e", 0, 0.0721, 0.25], ["O", "8f", 0.0955, 0.1951, 0.5988], ["O", "8f", 0.1908, 0.4426, 0.9256]], "relaxed_in": "r²SCAN+U (U = 2.3 eV on Co)", "starting_structure": "a calculated one from the Alexandria database"}, "ground_state": {"method": "r²SCAN+U", "program": "dft", "energy_above_hull_meV_per_atom": 57, "magnetic_order": "antiferromagnetic"}, "notes_on_the_results": {"notes": ["They are fitted to E = −Σ J e·e over pairs of unit vectors, so a positive J favours parallel spins. There are 9 couplings, out to 8.3 Å, which take in those of longer bonds. The fit has no separate term for one bond within that reach. The fit misses the energies by 0.01 meV per spin, where those energies span 18 meV per spin.", "All of one atom's couplings add up to: Co +17.2 meV. In such a sum each counts as positive where it favours this order. In the model, parallel spins lie 18 meV per spin above this order, with the structure held.", "In the model this order is stable against every small turn, so no spiral, canting or other order lies lower."]}, "run_times": {"this_property": ["r²SCAN+U single point, 17 runs (32 atoms, 24 k-points, spin-polarised): 10 to 30 s each on 16 vCPUs (AMD EPYC), summing to 5.0 min.", "r²SCAN+U single point, 2 runs (16 atoms, 45 k-points, spin-polarised): 22 to 42 s each on 4 vCPUs (AMD EPYC).", "UppASD, classical Heisenberg Monte Carlo temperature scan with the model's ground state and spin waves (4 spins and 44 couplings per cell, supercells of some thousands of spins): 21 s on 16 vCPUs (AMD EPYC).", "Together these used 89 vCPU-minutes."]}}